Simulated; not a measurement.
{"series": "a proton's hop in amorphous Al₂O₃, towards the channel's middle, in a stack of amorphous Al₂O₃ on SnO(001), by its depth at interface 1, SnO(001) under amorphous Al₂O₃", "what_changes": "its depth, and with it the local bonds and strain, which differ from site to site", "about": "These values are gathered from the members' own records, and the series may have further members that aren't given here. A pair of members is compared in the methods that have both. The methods disagree on it if two put it in opposite orders, each by more than any stated margin, and it's otherwise too close to tell if one is within that margin. Signs are counted likewise. A percentage is null where the mean size is within the margin. Agreement between methods doesn't show that they're right.", "quantities": [{"quantity": "the barrier from the start, in eV", "methods_and_checks": ["Plane-wave PAW DFT, with waves that fade out about a cutoff of 510 eV and end at 561, the one k-point (¼, ¼, ¼) and 0.01 eV of Gaussian smearing. A learned potential proposed each route, and r²SCAN and HSE06 each relaxed its ends and its elastic band, unless a member's note says otherwise. The other hybrids are single points on HSE06's path, and the other functionals on r²SCAN's. Each member has its own lowest route, so the partner atoms can differ, as well as what the series changes. A route has a start and an end. Each is this route's own local minimum, with the reactants or the products side by side, and their lowest form can lie well under it. In this stack r²SCAN has rVV10 and HSE06 has D3(BJ), and the others have no dispersion. Against 10 measured activation energies of H₂'s reaction with dangling bonds and of the H's loss, with zero-point terms, HSE06 was 0.35 eV off on average (16% of their size). That missed our marks, but beat predicting no change between like cases. The others' mean misses were: HISS 0.36 eV (17%), r²SCAN 0.39 eV (18%). At the Si and Ge of a channel, its barriers counted from H₂ in the gas were on average 0.33 eV too low (21%), and its energies to free an H atom 0.48 eV too high (18%). Some of the measured barriers count from H₂ dissolved in the oxide, which could move that first error by 0.1 eV (6%) either way. Those are all in Si, SiGe, SiC or SiO₂, and no other material's, passivant's or step's energy was checked."], "members": [{"member": "at a depth of 2.7 Å (O216, which was bonded to three Al)", "HSE06": 0.79, "HISS": 0.86, "r²SCAN": 0.73}, {"member": "at a depth of 3.8 Å (O189, which was bonded to three Al)", "HSE06": 0.24, "HISS": 0.29, "r²SCAN": 0.25}, {"member": "at a depth of 6.0 Å (O198, which was bonded to three Al)", "note": "In r²SCAN another route's end, with the products placed otherwise, lies 0.24 eV under this one's, so the barrier from there is that much higher.", "HSE06": 0.63, "HISS": 0.74, "r²SCAN": 0.59}], "agreement": {"margin": 0.05, "all methods": {"on_each_member's_sign": {"agree": 3, "disagree": 0}, "on_each_pair's_order": {"agree": 3, "disagree": 0}}, "HISS against HSE06": {"on_each_member's_sign": {"agree": 3, "disagree": 0}, "on_each_pair's_order": {"agree": 3, "disagree": 0}, "mean_difference": 0.0767, "mean_absolute_difference_as_percent_of_the_mean_size": 13.9, "mean_absolute_difference_in_changes_between_members_as_percent_of_their_mean_size": 10.9}, "r²SCAN against HSE06": {"on_each_member's_sign": {"agree": 3, "disagree": 0}, "on_each_pair's_order": {"agree": 3, "disagree": 0}, "mean_difference": -0.03, "mean_absolute_difference_as_percent_of_the_mean_size": 6.6, "mean_absolute_difference_in_changes_between_members_as_percent_of_their_mean_size": 12.7}}}, {"quantity": "the reverse barrier, in eV", "methods_and_checks": ["Plane-wave PAW DFT, with waves that fade out about a cutoff of 510 eV and end at 561, the one k-point (¼, ¼, ¼) and 0.01 eV of Gaussian smearing. A learned potential proposed each route, and r²SCAN and HSE06 each relaxed its ends and its elastic band, unless a member's note says otherwise. The other hybrids are single points on HSE06's path, and the other functionals on r²SCAN's. Each member has its own lowest route, so the partner atoms can differ, as well as what the series changes. A route has a start and an end. Each is this route's own local minimum, with the reactants or the products side by side, and their lowest form can lie well under it. In this stack r²SCAN has rVV10 and HSE06 has D3(BJ), and the others have no dispersion. Against 10 measured activation energies of H₂'s reaction with dangling bonds and of the H's loss, with zero-point terms, HSE06 was 0.35 eV off on average (16% of their size). That missed our marks, but beat predicting no change between like cases. The others' mean misses were: HISS 0.36 eV (17%), r²SCAN 0.39 eV (18%). At the Si and Ge of a channel, its barriers counted from H₂ in the gas were on average 0.33 eV too low (21%), and its energies to free an H atom 0.48 eV too high (18%). Some of the measured barriers count from H₂ dissolved in the oxide, which could move that first error by 0.1 eV (6%) either way. Those are all in Si, SiGe, SiC or SiO₂, and no other material's, passivant's or step's energy was checked."], "members": [{"member": "at a depth of 2.7 Å (O216, which was bonded to three Al)", "HSE06": 2.19, "HISS": 2.33, "r²SCAN": 2.12}, {"member": "at a depth of 3.8 Å (O189, which was bonded to three Al)", "HSE06": 2.08, "HISS": 2.18, "r²SCAN": 2.06}, {"member": "at a depth of 6.0 Å (O198, which was bonded to three Al)", "note": "In r²SCAN another route's end, with the products placed otherwise, lies 0.24 eV under this one's, so the barrier from there is that much higher.", "HSE06": 0.14, "HISS": 0.18, "r²SCAN": 0.13}], "agreement": {"margin": 0.05, "all methods": {"on_each_member's_sign": {"agree": 3, "disagree": 0}, "on_each_pair's_order": {"agree": 3, "disagree": 0}}, "HISS against HSE06": {"on_each_member's_sign": {"agree": 3, "disagree": 0}, "on_each_pair's_order": {"agree": 3, "disagree": 0}, "mean_difference": 0.0933, "mean_absolute_difference_as_percent_of_the_mean_size": 6.3, "mean_absolute_difference_in_changes_between_members_as_percent_of_their_mean_size": 4.9}, "r²SCAN against HSE06": {"on_each_member's_sign": {"agree": 3, "disagree": 0}, "on_each_pair's_order": {"agree": 3, "disagree": 0}, "mean_difference": -0.0333, "mean_absolute_difference_as_percent_of_the_mean_size": 2.3, "mean_absolute_difference_in_changes_between_members_as_percent_of_their_mean_size": 2.9}}}, {"quantity": "the reaction energy, in eV", "methods_and_checks": ["Plane-wave PAW DFT, with waves that fade out about a cutoff of 510 eV and end at 561, the one k-point (¼, ¼, ¼) and 0.01 eV of Gaussian smearing. A learned potential proposed each route, and r²SCAN and HSE06 each relaxed its ends and its elastic band, unless a member's note says otherwise. The other hybrids are single points on HSE06's path, and the other functionals on r²SCAN's. Each member has its own lowest route, so the partner atoms can differ, as well as what the series changes. A route has a start and an end. Each is this route's own local minimum, with the reactants or the products side by side, and their lowest form can lie well under it. In this stack r²SCAN has rVV10 and HSE06 has D3(BJ), and the others have no dispersion. Against 10 measured activation energies of H₂'s reaction with dangling bonds and of the H's loss, with zero-point terms, HSE06 was 0.35 eV off on average (16% of their size). That missed our marks, but beat predicting no change between like cases. The others' mean misses were: HISS 0.36 eV (17%), r²SCAN 0.39 eV (18%). At the Si and Ge of a channel, its barriers counted from H₂ in the gas were on average 0.33 eV too low (21%), and its energies to free an H atom 0.48 eV too high (18%). Some of the measured barriers count from H₂ dissolved in the oxide, which could move that first error by 0.1 eV (6%) either way. Those are all in Si, SiGe, SiC or SiO₂, and no other material's, passivant's or step's energy was checked."], "members": [{"member": "at a depth of 2.7 Å (O216, which was bonded to three Al)", "HSE06": -1.4, "HISS": -1.47, "r²SCAN": -1.39}, {"member": "at a depth of 3.8 Å (O189, which was bonded to three Al)", "HSE06": -1.83, "HISS": -1.89, "r²SCAN": -1.82}, {"member": "at a depth of 6.0 Å (O198, which was bonded to three Al)", "note": "In r²SCAN another route's end, with the products placed otherwise, lies 0.24 eV under this one's, so the barrier from there is that much higher.", "HSE06": 0.49, "HISS": 0.56, "r²SCAN": 0.46}], "agreement": {"margin": 0.05, "all methods": {"on_each_member's_sign": {"agree": 3, "disagree": 0}, "on_each_pair's_order": {"agree": 3, "disagree": 0}}, "HISS against HSE06": {"on_each_member's_sign": {"agree": 3, "disagree": 0}, "on_each_pair's_order": {"agree": 3, "disagree": 0}, "mean_difference": -0.02, "mean_absolute_difference_as_percent_of_the_mean_size": 5.4, "mean_absolute_difference_in_changes_between_members_as_percent_of_their_mean_size": 6.0}, "r²SCAN against HSE06": {"on_each_member's_sign": {"agree": 3, "disagree": 0}, "on_each_pair's_order": {"agree": 3, "disagree": 0}, "mean_difference": -0.00333, "mean_absolute_difference_as_percent_of_the_mean_size": 1.3, "mean_absolute_difference_in_changes_between_members_as_percent_of_their_mean_size": 1.7}}}]}